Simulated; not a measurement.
{"formula": "MgVSi2O6", "space_group": "C2/c", "property": "refractive index and optical absorption", "method": {"name": "r²SCAN+U by independent particles, moved to HSE06's gap, without excitons, local fields, phonons or spin–orbit coupling", "program": "dft", "known_error": "We have no test on magnets, and in our tests on 54 other crystals with direct gaps over 1.2 eV, it missed the refractive index measured below the gap by 3% on average."}, "notes": ["In a magnet one shift for all transitions is crude, and those within an ion's own shell, which colour many such crystals, are missing.", "The onsets share the error of HSE06's gap. In our tests on seven magnetic oxides of Ti or V, HSE06's gap was 0.9 to 2.2 eV wider than the measured one.", "The remaining notes are on the crystal's structure and ground state.", "In our tests on oxides, the gap in r²SCAN with a U missed measured ones by 0.5 eV on average, and was about as often too wide as too narrow.", "r²SCAN+U can choose the wrong magnetic order, or give one to a crystal that really has none."], "caution": "The crystal's structure or ground state is in some doubt; see the notes after the results.", "values": {"refractive_index_at_long_wavelengths": 1.69, "electronic_permittivity": 2.86, "refractive_index_at_589_nm": 1.71, "refractive_index_at_589_nm_by_polarisation": {"at 9° from a": 1.7, "along b": 1.71, "nearly perpendicular to the ab plane": 1.72}, "birefringence_at_long_wavelengths": 0.014, "birefringence_at_589_nm": 0.015, "abbe_number": 55, "onset_of_direct_absorption_at_1_per_μm_eV": 4.8, "onset_above_band_gap_eV": 1.7, "onset_of_direct_absorption_at_10_per_μm_eV": 5.62, "direct_absorption_at_589_nm_per_μm": 0, "efficiency_of_an_ideal_solar_cell_0.5_μm_thick_by_direct_absorption_percent": 0.2}, "structure": {"cell": {"a": 10.124, "b": 8.864, "c": 5.326, "beta": 111.87}, "sites": [["Mg", "4e", 0, 0.263, 0.25], ["V", "4e", 0, 0.9098, 0.25], ["Si", "8f", 0.2056, 0.4102, 0.697], ["O", "8f", 0.1184, 0.2569, 0.6509], ["O", "8f", 0.1226, 0.0982, 0.1743], ["O", "8f", 0.1524, 0.5297, 0.8779]], "relaxed_in": "r²SCAN+U (U = 1 eV on V)", "starting_structure": "a calculated one from the Materials Project"}, "ground_state": {"method": "r²SCAN+U", "program": "dft", "energy_above_hull_meV_per_atom": 21, "magnetic_order": "antiferromagnetic"}, "notes_on_the_results": {"notes": ["Every transition is moved up by 0.89 eV, which makes the least direct gap 3.11 eV, as in HSE06. That is also its band gap, to within 0.02 eV.", "The transition across r²SCAN+U's least direct gap, at Γ, is forbidden or nearly so: its Kane energy 2|p|²/m is under 0.01 eV. No transition at that point up to 3.0 eV higher has a mean Kane energy of 1 eV.", "Direct absorption that is under 1 per μm, but can still matter in a thick piece, begins at the least direct gap of 3.11 eV.", "Some polarisation reaches 1 per μm at 4.79 eV, and at 4.87 eV all of them do, a spread of 0.08 eV. The first polarisation lies at 15° from a and the last nearly perpendicular to the ab plane, 83° apart.", "Up to 10 eV, the mean ε₂, smoothed by 0.1 eV, has a peak of 0.95 at 5.7 eV.", "Sunlight (AM1.5G) offers 1.3 mA/cm² above the band gap of 3.10 eV, of which a film 500 nm thick on a mirror, with no reflection at its front, absorbs 0.1. With only the radiative loss of a perfect absorber with that gap, a film's efficiency would be 0.2%.", "The remaining notes are on the crystal's structure and ground state.", "The crystal's relaxation moved far from the starting structure."]}, "run_times": {"this_property": ["HSE06 single point with band energies (20 atoms, 36 k-points, bands at 4 k-points, spin-polarised): 1.7 min on 16 vCPUs (AMD EPYC).", "r²SCAN+U single point with independent-particle optics (20 atoms, 175 k-points, 129 bands, k·p interpolation between the k-points, spin-polarised): 77 s on 16 vCPUs (AMD EPYC).", "r²SCAN+U single point with independent-particle optics (20 atoms, 175 k-points, 1 k-point for the optics, 38 empty bands, spin-polarised): 47 s on 16 vCPUs (AMD EPYC).", "Together these used 61 vCPU-minutes."]}}